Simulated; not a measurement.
{"formula": "ScSbTe3", "space_group": "Pnma", "property": "point defect", "of": {"defect": "Zr on Sc's site"}, "method": {"name": "r²SCAN+rVV10 supercell at one k-point, searched from several starting structures in PBEsol, corrected for its size, and set against HSE06's band edges", "program": "VASP 6.6.1, with our DFT code for the band edges and the permittivity, and pydefect 0.10.1 for the correction", "known_error": "Twenty donors' levels were 0.15 eV from measured ones on average, but the seven deeper than 0.1 eV were 0.4 off and the worst 1.4; formation energies were 0.5 eV off for Schottky and Frenkel pairs, nearly all in halides, and a like calculation of neutral oxygen vacancies was 0.8 eV off."}, "notes": ["Charges from +1 to −3 were calculated, in a supercell of 60 atoms whose images lie 10.5 Å apart. There, at one mean-value k-point, away from Γ, VASP relaxed 18 defect structures with PBEsol, and then, with r²SCAN+rVV10, the best at each charge that the defect held. A relaxation stops, often at its first step in the second functional, once it is predicted to gain under 4 meV more in the first or 8 meV in the second, and that gain is counted. One that runs out of steps may have up to 50 meV left. The size correction (after Kumagai and Oba) uses a static permittivity of 19 to 35 by axis.", "Where Zr has a partly filled d or f shell, its levels are less sure, since r²SCAN misplaces such a shell.", "The remaining notes are on the crystal's structure and ground state.", "Without spin–orbit coupling, a narrow gap in r²SCAN+rVV10 of a compound of Sb, Te, Hg or Tl can be too wide as well as too narrow.", "With spin–orbit coupling a gap in r²SCAN+rVV10 is usually too narrow, so it needn't be nearer the real one than the gap without."], "caution": "Some of these results are doubtful; see the notes after them.", "structure": {"cell": {"a": 10.54, "b": 4.187, "c": 14.708}, "sites": [["Sc", "4c", 0.1518, 0.25, 0.0357], ["Sb", "4c", 0.047, 0.25, 0.6447], ["Te", "4c", 0.1666, 0.25, 0.4688], ["Te", "4c", 0.2885, 0.25, 0.2102], ["Te", "4c", 0.4944, 0.25, 0.6212]], "relaxed_in": "r²SCAN+rVV10", "starting_structure": "a calculated one from the Alexandria database"}, "values": {"host_band_gap_eV": 1.15, "stable_charges": [1, 0, -1], "transition_levels": [{"charges": "+1/0", "above_valence_band_eV": 0.95, "below_conduction_band_eV": 0.2}, {"charges": "0/-1", "above_valence_band_eV": 1.14, "below_conduction_band_eV": 0.01}], "formation_energy_with_fermi_level_at_valence_band_top_eV": {"+1": -0.23, "0": 0.72, "-1": 1.86, "-3": 5.07}, "formation_energy_with_fermi_level_in_mid_gap_eV": 0.34, "growth_for_these_energies": {"favours_the_defect": "most", "chemical_potentials_from_elements_at_0_K_eV": {"Zr": -2.77, "Sc": -3.3}, "in_equilibrium_with": ["the phases into which the crystal would decompose, in its place", "solid Sb₂Te₃ from the Materials Project", "solid Sc₂Te₃ from the Materials Project", "solid Sb₈Te₉", "solid ZrTe₂ from the Materials Project"]}, "unpaired_electrons": {"+1": 0, "0": 1, "-1": 2}, "capture_of_a_carrier": {"charge_before": 0, "captures": "hole", "zero_phonon_line_eV": 0.95, "relaxation_energy_eV": 0.13, "mean_phonon_energy_meV": null, "huang_rhys_factor": null, "classical_barrier_to_nonradiative_capture_eV": null, "emission_peak_if_radiative_eV": 0.82, "emission_width_at_300_K_eV": 0.19}}, "ground_state": {"method": "r²SCAN+rVV10", "program": "our DFT code", "energy_above_hull_meV_per_atom": 21, "magnetic_order": "none"}, "notes_on_the_results": {"notes": ["Aligned by the mean electrostatic potential, HSE06's valence-band top lies 0.16 eV below r²SCAN+rVV10's, and its conduction-band bottom 0.17 eV above r²SCAN+rVV10's, whose gap is 0.83 eV with the supercell's settings. These values leave out spin–orbit coupling, which narrows the ground state's gap by 0.16 eV. Unless it is said below, a deep level stays put while those edges move, so its depth changes by that edge's shift.", "At a charge of +1, it has 6 Te at 2.78 to 3.01 Å, where Sc had 6 Te at 2.84 to 3.00 Å. At a charge of 0, with one unpaired electron and 48% of the atoms' spin on one Zr, it has 6 Te at 2.84 to 3.02 Å, where Sc had 6 Te at 2.84 to 3.00 Å. At a charge of −1, with two unpaired electrons and 40% of the atoms' spin on one Zr, it has 6 Te at 2.87 to 3.02 Å, where Sc had 6 Te at 2.84 to 3.00 Å.", "These energies put the crystal 21 meV per atom above its competing phases of other formulas, which is within the functional's error, so it is taken as level with them, which narrows the chemical potentials' range or fixes them.", "At a charge of 0 the defect can capture a hole from the valence-band top, which frees 0.95 eV. The atoms then move, by 2.5 amu^½ Å in mass-weighted distance, and give 0.13 eV to phonons, so the emission peaks at 0.82 eV. Of that relaxation, 0.05 eV is the correction for the cell's size, mostly for the ions' polarisation beyond it. The motion and its forces are only those within the cell. They relax too little within the cell for the phonons' energy to be told from noise, but by a classical estimate the band is 0.19 eV wide at half its height at 300 K. As it came, that energy is 18 meV, for a Huang–Rhys factor of 7.4, which is only for information. The two states' parabolas cross 1.3 eV up, which is the classical barrier to capture without light. Any error in HSE06's gap passes into these energies. This isn't the light of a transition within Zr's own d or f shells, which wasn't calculated. With so little relaxation the barrier can't be told from noise either. In our tests in GaN, this method's emission peaks were 0.15 to 0.9 eV too low.", "With the Fermi level less than 0.23 eV above the valence-band top its energy is below zero, so it would form until it had pushed the Fermi level back.", "At a charge of −3, where it isn't stable, the last carriers may be the band's own, which only so small a cell holds near the defect. The level (0/−1) lies inside r²SCAN's own conduction band, and would leave the gap if it moved with that edge to HSE06's. The level (0/−1) lies so near the conduction-band bottom that the charge −1 may not be stable. The charge 0 is stable by only 0.09 eV, which is within this method's error, so it may not be stable at all. Each charge's spin was chosen at a k-point that splits degenerate levels, and in PBEsol unless another came close there, so a higher one may be the true one. Only the nearest neighbours are listed, so longer bonds may be left out.", "The remaining notes are on the crystal's structure and ground state.", "The ground state's band edges weren't searched for again with spin–orbit coupling, so its gap with that may be too wide."]}, "run_times": {"this_property": ["Our DFT code, r²SCAN single point, 2 runs (20 atoms): 11 s (16 k-points) and 35 s (60 k-points) on 4 vCPUs.", "Our DFT code, r²SCAN single point with band energies, 2 runs (20 atoms, 48 k-points): 9 s (bands at 12 k-points) and 27 s (bands at 75 k-points) on 16 vCPUs (AMD EPYC).", "Our DFT code, r²SCAN single point with band energies (20 atoms, 32 k-points, bands at 4 k-points): 28 s on 4 vCPUs (Intel Xeon 6975P-C).", "Our DFT code, HSE06 single point with band energies (20 atoms, 24 k-points, bands at 5 k-points): 6.2 min on 32 vCPUs (AMD EPYC).", "Our DFT code, r²SCAN DFPT Γ-point phonons, permittivity and Born charges with their ground state (20 atoms, 48 k-points, 180-point k-mesh for the density and further k-points of its own for the field's response): 19 s on one H100 GPU.", "Our DFT code, r²SCAN DFPT Γ-point phonons with their ground state (20 atoms, 144 k-points): 6.0 min on 16 vCPUs (AMD EPYC).", "pydefect, finite-size charge corrections, 29 runs: 2 to 3 s each on 4 vCPUs, summing to 76 s.", "Its runs, timed or not, include those on the perfect crystal, and any on an element, but not those behind its hull of competing phases."]}}